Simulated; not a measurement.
{"formula": "Ba2Cu(AsO4)2", "space_group": "P-1", "property": "Bader charges", "method": {"name": "r²SCAN+U (U = 3 eV on Cu), with Bader's analysis of the density", "program": "our DFT code", "known_error": "In our tests on over 100 crystals, our DFT code's and VASP's mean charges of an element differed by 0.01 e in the median, and by about 0.3 e at most, in perchlorates, where our DFT code's match a calculation with all the electrons."}, "notes": ["A Bader charge is not an oxidation state: in a salt it's usually smaller, and in an alloy it also counts how the atoms share the space.", "Our own script averages the atoms' charges, and gives any maximum of the density on a bond between two like atoms of a non-metal or metalloid to those atoms.", "The remaining notes are on the crystal's structure and ground state.", "In our tests on ten oxides and oxychlorides of divalent Cu, the gap in r²SCAN with a U missed measured ones by 0.4 eV on average, and was from 1.0 too narrow to 0.4 too wide.", "r²SCAN+U can choose the wrong magnetic order, or give one to a crystal that really has none."], "caution": "The crystal's structure or ground state is in some doubt; see the notes after the results.", "structure": {"cell": {"a": 4.968, "b": 5.537, "c": 7.527, "alpha": 77.66, "beta": 81.15, "gamma": 82.77}, "sites": [["Ba", "2i", 0.2036, 0.4874, 0.6986], ["Cu", "1a", 0, 0, 0], ["As", "2i", 0.3715, 0.0806, 0.2475], ["O", "2i", 0.2124, 0.2344, 0.0611], ["O", "2i", 0.2912, 0.2641, 0.4024], ["O", "2i", 0.2818, 0.9193, 0.8068], ["O", "2i", 0.2812, 0.7895, 0.3085]], "relaxed_in": "r²SCAN+U (U = 3 eV on Cu)", "starting_structure": "a calculated one from the Open Quantum Materials Database"}, "values": {"mean_charges_e": {"Ba": 1.67, "Cu": 1.2, "As": 2.78, "O": -1.26}, "mean_basin_volumes_Å3": {"Ba": 23.7, "Cu": 10.8, "As": 7.8, "O": 15.6}}, "ground_state": {"method": "r²SCAN+U", "program": "our DFT code", "energy_above_hull_meV_per_atom": 31, "magnetic_order": "antiferromagnetic", "kind_of_order_is_decided_in_this_method": false}, "notes_on_the_results": {"notes": ["The remaining notes are on the crystal's structure and ground state.", "The magnetic order is undecided, since the lowest states are too close to rank with confidence.", "The gap depends on the order: in r²SCAN+U and on the same k-points, another state, with a net moment of 1.0 μB per formula unit, has a gap that is 0.14 eV narrower."]}, "run_times": {"this_property": ["Our DFT code, r²SCAN+U single point with Bader charges (26 atoms, 112 k-points, spin-polarised): 39 s on 16 vCPUs (AMD EPYC)."]}}